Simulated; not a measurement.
{"formula": "In15Bi4Sb", "space_group": "P4/mmm", "property": "orbital make-up of the electronic states", "method": {"name": "r²SCAN+rVV10, with Löwdin's projections of the states", "program": "our DFT code", "known_error": "In our tests on 61 crystals, our DFT code and VASP agreed within 0.05 eV on a centre and 1 point on a share nine times in ten, but another choice of orbitals often changes a share by 10 to 60% of itself, and typically moves a centre by 0.1 eV, or by 0.3 for an early metal's d and 0.7 for a metal's p."}, "notes": ["Our DFT code projects the states on free atoms' orbitals, made orthogonal by Löwdin's method, and our own script averages over energy, so counts and shares are approximate.", "A shell's centre is the mean energy of the middle 80% of its filled states, over all its element's atoms, and its marks are the means around their 10% and 90% points. Its count includes its share of the bonds, so a formally empty shell has one too.", "Energies are from the Fermi level, and states are counted down to −17 eV. A shell may have gaps between its marks, so its centre is a mean and needn't be a level. Weight in a distant band can pull a mark far out, and the centre too.", "Densities of states are of both spins, and are converged to about 5%, except beside narrow peaks and in dips. Those at the Fermi level are averaged over about 0.1 eV, so beside a steep edge they take in its tail.", "The rest of the states lies in shells that aren't named, such as most elements' outer s, or in no orbital, as between the atoms.", "These states are calculated without spin–orbit coupling, which would split Bi 6p, In 5p and Sb 5p."], "caution": "The crystal's structure or ground state is in some doubt; see the notes after the results.", "values": {"filled_shells": {"In 5s": {"electrons_per_atom": 1.4, "centre_eV": -4.37, "lower_mark_eV": -7.7, "upper_mark_eV": -0.8}, "In 5p": {"electrons_per_atom": 1.6, "centre_eV": null, "lower_mark_eV": null, "upper_mark_eV": -0.7}, "Bi 6s": {"electrons_per_atom": 1.8, "centre_eV": -10.6, "lower_mark_eV": -11.9, "upper_mark_eV": -4.4}, "Bi 6p": {"electrons_per_atom": 3.0, "centre_eV": -2.83, "lower_mark_eV": -6.6, "upper_mark_eV": -0.5}, "Sb 5s": {"electrons_per_atom": 1.7, "centre_eV": -8.64, "lower_mark_eV": -10.6, "upper_mark_eV": -3.2}, "Sb 5p": {"electrons_per_atom": 3.2, "centre_eV": -2.78, "lower_mark_eV": -6.6, "upper_mark_eV": -0.4}}, "states_at_the_fermi_level_per_eV_per_atom": 0.47, "mean_states_per_eV_per_atom_in_ranges_from_the_fermi_level": {"−1.5 to 0 eV": 0.48, "−0.3 to 0 eV": 0.5, "0 to 0.3 eV": 0.46, "0 to 1.5 eV": 0.46}, "shares_at_the_fermi_level_percent": {"In 5p": 38, "Bi 6p": 26, "In 5s": 25, "Sb 5p": 6, "Bi 6s": 2, "Sb 5s": 1, "the rest": 3}, "states_at_the_fermi_level_per_eV_per_atom_of_its_element": {"In 5s": 0.16, "In 5p": 0.24, "Bi 6s": 0.039, "Bi 6p": 0.62, "Sb 5s": 0.049, "Sb 5p": 0.6}}, "structure": {"cell": {"a": 4.657, "c": 25.312}, "sites": [["In", "1a", 0, 0, 0], ["In", "2e", 0, 0.5, 0.5], ["In", "2g", 0, 0, 0.1977], ["In", "2g", 0, 0, 0.3991], ["In", "4i", 0, 0.5, 0.0968], ["In", "4i", 0, 0.5, 0.2987], ["Bi", "2h", 0.5, 0.5, 0.1983], ["Bi", "2h", 0.5, 0.5, 0.3994], ["Sb", "1c", 0.5, 0.5, 0]], "relaxed_in": "r²SCAN+rVV10", "starting_structure": "a calculated one from the Alexandria database"}, "ground_state": {"method": "r²SCAN+rVV10", "program": "our DFT code", "energy_above_hull_meV_per_atom": 77, "magnetic_order": "none"}, "notes_on_the_results": {"notes": ["Part of In 5p lies far down, among the s bands, which pull its lower mark down to −9.6 eV, and can pull its centre too, which comes out at −3.79 eV, so neither is given as a value.", "Within 1.5 eV of the Fermi level the density of states, per eV and atom and averaged over about 0.1 eV, is highest (0.52) at −0.20 eV. Within 1.5 eV of the Fermi level it is lowest (0.42) at +0.50 eV.", "The remaining notes are on the crystal's structure and ground state.", "Started from a learned potential's guess instead, DFT relaxes the crystal into another form, with space group P4/mmm and 27.34 Å³ per atom, which is 6 meV per atom lower, and which the energy above the hull doesn't count."]}, "run_times": {"this_property": ["Our DFT code, r²SCAN+rVV10 single point with density of states (20 atoms, 192 k-points, 588-point k-mesh for the density of states): 35 s on 16 vCPUs (AMD EPYC)."]}}